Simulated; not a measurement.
{"formula": "BaUNpS6", "space_group": "P-31c", "property": "electric field gradients and quadrupole couplings", "method": {"name": "r²SCAN+rVV10", "program": "dft", "known_error": "In our tests on 74 crystals, none a known magnet or with a U, 83 quadrupole couplings lay typically 10% from the measured ones, but small ones can be far off, and in four salts with nearly degenerate d orbitals Fe's Mössbauer splittings were mostly 1.6 to 3 times too large."}, "notes": ["The gradients are for atoms at rest. Vzz is the tensor's principal value of largest size. A coupling is the size of eQVzz/h, for the isotope's tabulated quadrupole moment Q (Stone, IAEA, INDC(NDS)-0833, 2021).", "Spin–orbit coupling is left out, which can move the gradients at and beside U and Np. In our tests it moved some heavy elements' by next to nothing, and Bi's in Bi₂Se₃ by over half.", "The gradients are those of the magnetic state, whose order, uneven filling of the orbitals or slight distortion can give a site a gradient or an asymmetry that the structure's symmetry forbids. Where it makes a site's atoms differ, the largest is given. An NQR line leaves out the hyperfine field of that order, which would split it.", "The remaining notes are on the crystal's structure and ground state.", "A partly filled 5f shell has several states in r²SCAN, and a calculation can end in one that is up to 0.1 eV per atom above the lowest, with another gap and another ranking of the magnetic orders.", "The ground state's moments on neptunium are the spins alone, without the orbital moments that spin–orbit coupling brings. The real moments on neptunium, and their order, may be quite different, or they may vanish.", "r²SCAN puts the filled 5f levels of neptunium too high and the empty ones too low, so the real gap may be much wider than r²SCAN's.", "The ground state's two gaps alone don't show whether spin–orbit coupling has inverted the bands.", "With spin–orbit coupling a gap in r²SCAN+rVV10 is usually too narrow, unless the bands are inverted, so it needn't be nearer the real one than the gap without.", "r²SCAN+rVV10 can choose the wrong magnetic order, or give one to a crystal that really has none."], "caution": "Some of these results are doubtful; see the notes after them.", "structure": {"cell": {"a": 6.942, "c": 12.665}, "sites": [["Ba", "2b", 0, 0, 0], ["U", "2c", "1/3", "2/3", 0.25], ["Np", "2d", "2/3", "1/3", 0.25], ["S", "12i", 0.013, 0.3891, 0.1346]], "relaxed_in": "r²SCAN+rVV10", "starting_structure": "a calculated one from the Alexandria database"}, "values": {"sites": {"Ba": {"Vzz_1e21_V_per_m2": 1.87, "asymmetry": 0.01, "isotope": "137Ba", "quadrupole_coupling_size_MHz": 10.7, "highest_NQR_line_MHz": 5.33}, "U": {"Vzz_1e21_V_per_m2": null}, "Np": {"Vzz_1e21_V_per_m2": null}, "S": {"Vzz_1e21_V_per_m2": 0.94, "asymmetry": 0.88, "Vzz_axis": "at 62° to its shortest bond (to U)", "isotope": "33S", "quadrupole_coupling_size_MHz": 1.58, "highest_NQR_line_MHz": 0.888}}}, "ground_state": {"method": "r²SCAN+rVV10", "program": "dft", "energy_above_hull_meV_per_atom": 120, "magnetic_order": "antiferromagnetic"}, "notes_on_the_results": {"notes": ["In 10²¹ V/m², Vzz comes out as +2.14 (asymmetry 0.01) at U and +3.7 (asymmetry 0.00) at Np. That isn't given as a value, since the f shell may be partly filled, and this calculation can't be relied on for which of its orbitals are filled.", "By Löwdin's projections, S's p orbital along the axis of Vzz holds 1.51 electrons, and the two across it 1.48 each on average. These counts move charge from anions to cations, so they compare only between sites with like neighbours, and to about 0.03 electron. In our tests an imbalance of under 0.2 electron followed the gradient poorly.", "Where the asymmetry is near 1, Vzz's sign and axis say little.", "The remaining notes are on the crystal's structure and ground state.", "Against the structure on which the magnetic orders were first compared, the lowest one's relaxation strains the crystal by up to 1.2%."]}, "run_times": {"this_property": ["r²SCAN+rVV10 single point with electric field gradients (18 atoms, 96 k-points, spin-polarised): 12 min on 16 vCPUs (Intel Xeon).", "r²SCAN+rVV10 single point (18 atoms, 96 k-points, spin-polarised): 12 min on 16 vCPUs (Intel Xeon).", "Together these used 6.3 vCPU-hours."]}}